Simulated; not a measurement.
{"formula": "ScCu2Si3", "space_group": "C2/m", "property": "Bader charges", "method": {"name": "r²SCAN, with Bader's analysis of the density", "program": "our DFT code", "known_error": "In our tests on over 100 crystals, our DFT code's and VASP's mean charges of an element differed by 0.01 e in the median, and by about 0.3 e at most, in perchlorates, where our DFT code's match a calculation with all the electrons."}, "notes": ["Sites are numbered by element in the order of the structure's list, and are given only where an element's atoms differ by 0.05 e or more.", "A Bader charge is not an oxidation state: in a salt it's usually smaller, and in an alloy it also counts how the atoms share the space.", "Our own script averages the atoms' charges, and gives any maximum of the density on a bond between two like atoms of a non-metal or metalloid to those atoms.", "Electrons between the atoms, as in an electride, count as an atom's unless the density has a maximum there."], "structure": {"cell": {"a": 5.453, "b": 5.483, "c": 12.242, "beta": 102.82}, "sites": [["Sc", "4i", 0.151, 0, 0.7969], ["Cu", "4g", 0, 0.2496, 0], ["Cu", "4i", 0.4185, 0, 0.3007], ["Si", "4i", 0.3058, 0, 0.1124], ["Si", "8j", 0.1838, 0.2245, 0.403]], "relaxed_in": "r²SCAN", "starting_structure": "a calculated one from the Alexandria database"}, "values": {"mean_charges_e": {"Sc": 1.6, "Cu": -0.6, "Si": -0.14}, "charges_of_unlike_sites_e": {"Cu1": -0.36, "Cu2": -0.83, "Si1": -0.4, "Si2": 0.0}, "mean_basin_volumes_Å3": {"Sc": 11.4, "Cu": 14.5, "Si": 16.3}}, "ground_state": {"method": "r²SCAN", "program": "our DFT code", "energy_above_hull_meV_per_atom": 89, "magnetic_order": "none"}, "run_times": {"this_property": ["Our DFT code, r²SCAN single point with Bader charges (12 atoms, 540 k-points): 10 s on 16 vCPUs (AMD EPYC)."]}}